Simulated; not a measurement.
{"formula": "As2Se2S", "space_group": "C2/m", "property": "refractive index and optical absorption", "method": {"name": "r²SCAN+rVV10 by independent particles, moved to HSE06's gap, without excitons, local fields, phonons or spin–orbit coupling", "program": "dft", "known_error": "In our tests on 54 crystals with direct gaps over 1.2 eV, it missed the refractive index measured below the gap by 3% on average, while Abbe numbers were about a quarter too high, and absorption near the edge was often only half the measured."}, "notes": ["Local fields would lower the index and the absorption most for light polarised perpendicular to its chains.", "The onsets share the error of HSE06's gap. In our tests on 150 semiconductors to which it gave 1 to 4 eV, HSE06 missed the measured gap by 0.3 eV on average, and was up to about 1 eV too narrow in ionic ones.", "Coordinates of k are in the reciprocal axes of the conventional cell."], "caution": "The crystal's structure or ground state is in some doubt; see the notes after the results.", "values": {"refractive_index_at_long_wavelengths": 3.83, "electronic_permittivity": 14.7, "refractive_index_at_589_nm": 4.56, "refractive_index_at_589_nm_by_polarisation": {"at 3° from a": 3.79, "along b": 4.85, "nearly perpendicular to the ab plane": 5.02}, "birefringence_at_long_wavelengths": 0.783, "birefringence_at_589_nm": 1.23, "abbe_number": null, "onset_of_direct_absorption_at_1_per_μm_eV": 1.3, "onset_above_band_gap_eV": 0.19, "onset_of_direct_absorption_at_10_per_μm_eV": 1.74, "direct_absorption_at_589_nm_per_μm": 24, "efficiency_of_an_ideal_solar_cell_0.5_μm_thick_by_direct_absorption_percent": 26.6}, "measured": ["Measured on As40S20Se40 (amorphous): refractive index 2.7 (at 1550 nm)."], "structure": {"cell": {"a": 13.729, "b": 3.672, "c": 9.455, "beta": 95.85}, "sites": [["As", "4i", 0.1076, 0, 0.4223], ["As", "4i", 0.2938, 0, 0.8689], ["Se", "4i", 0.2672, 0, 0.3302], ["Se", "4i", 0.4758, 0, 0.7205], ["S", "4i", 0.1431, 0, 0.9569]], "relaxed_in": "r²SCAN+rVV10", "starting_structure": "a calculated one, made by putting other elements into a structure from the Materials Project or the Crystallography Open Database and relaxing it with the learned potential PET-OMat"}, "ground_state": {"method": "r²SCAN+rVV10", "program": "dft", "energy_above_hull_meV_per_atom": 34, "magnetic_order": "none"}, "notes_on_the_results": {"notes": ["Every transition is moved up by 0.34 eV, which makes the least direct gap 1.28 eV, as in HSE06. The band gap in HSE06 is 1.11 eV, and without phonons nothing is absorbed between the two.", "The transition across r²SCAN+rVV10's least direct gap, at a point near k = (0.46, 0, −0.46), is allowed: its Kane energy 2|p|²/m is 2.2 eV, as a mean over polarisations.", "Some polarisation reaches 1 per μm at 1.28 eV, and at 1.55 eV all of them do, a spread of 0.27 eV.", "Up to 8 eV, the mean ε₂, smoothed, has a peak of 20 at 3.5 eV.", "Light of 589 nm lies above the direct gap, so the index there is the real part of a complex one, which we haven't tested and which can change fast with the wavelength. The mean index doesn't rise from 656 nm to 486, where it is 4.94 and 4.35, so it has no Abbe number.", "Sunlight (AM1.5G) offers 44.1 mA/cm² above the band gap of 1.11 eV, of which a film 500 nm thick on a mirror, with no reflection at its front, absorbs 35.7. With only the radiative loss of a perfect absorber with that gap, a film's efficiency would be 26.6%.", "The remaining notes are on the crystal's structure and ground state.", "The crystal lies 34 meV per atom above another structure of this formula, one from our own calculations in space group P1, whose strongest bonds, judged by their lengths, form layers.", "At its size, the gap in r²SCAN+rVV10 is typically 20 to 40% too narrow, by our tests, and can be under half the real one."]}, "run_times": {"this_property": ["HSE06 single point with band energies (10 atoms, 81 k-points, bands at 10 k-points): 3.0 min on 16 vCPUs (AMD EPYC).", "r²SCAN+rVV10 single point with independent-particle optics, 2 runs (10 atoms, 144 k-points): 31 s (1 k-point for the optics, 16 empty bands) and 17 min (45 empty bands) on 4 vCPUs (AMD EPYC).", "Together these used 1.9 vCPU-hours."]}}